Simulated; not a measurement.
{"formula": "AgMnAuO4", "space_group": "Imma", "property": "effective masses", "method": {"name": "r²SCAN+U without spin–orbit coupling or phonons, as the bare bands' conductivity masses, averaged over each edge's carriers at 300 K", "program": "The DFT code and BoltzTraP2 26.3.1"}, "notes": ["A carrier's mass is the harmonic mean over directions.", "The distance to the next band is the least at one k-point, among the states within 0.1 eV of the edge.", "Spin–orbit coupling on its heavy atoms can change the masses markedly.", "The moments are held in their order, which a real crystal may have lost at 300 K. Another order, even of nearly the same energy, can halve or double a heavy mass.", "These masses can depend strongly on the U, and with the same U two codes differed by a quarter in one of our tests. Real carriers in such a crystal may hop as small polarons, which are left out.", "Coordinates of k are in the reciprocal axes of the conventional cell.", "The remaining notes are on the crystal's structure and ground state.", "A non-collinear magnetic order, of which none was calculated, may be lower.", "In our tests on oxides, the gap in r²SCAN with a U missed measured ones by 0.5 eV on average, and was about as often too wide as too narrow.", "r²SCAN+U can choose the wrong magnetic order, or give one to a crystal that really has none."], "caution": "Some of these results are doubtful; see the notes after them.", "values": {"electron_mass_mₑ": 3.7, "electron_masses_by_direction_mₑ": {"along b": 2.8, "along c": 4.3, "along a": 4.9}, "electron_density_of_states_mass_mₑ": 4.2, "effective_density_of_conduction_states_at_300_K_per_cm3": 2.2e+20, "conduction_bottom_at": "zone-boundary point k = (0.5, 0, 0.5)", "distance_to_the_next_conduction_band_of_its_spin_eV": 0.57, "hole_mass_mₑ": 1.6, "hole_masses_by_direction_mₑ": {"along b": 0.71, "along c": 3.4, "along a": 6.6}, "hole_density_of_states_mass_mₑ": 3.3, "effective_density_of_valence_states_at_300_K_per_cm3": 1.5e+20, "valence_top_at": "near k = (0.16, 0, 0)", "distance_to_the_next_valence_band_of_its_spin_eV": 0.08}, "structure": {"cell": {"a": 5.666, "b": 6.003, "c": 10.383}, "sites": [["Ag", "4e", 0, 0.25, 0.6152], ["Mn", "4c", 0.25, 0.25, 0.25], ["Au", "4a", 0, 0, 0], ["O", "8h", 0, 0.0458, 0.2612], ["O", "8i", 0.2227, 0.25, 0.058]], "relaxed_in": "r²SCAN+U (U = 1.7 eV on Mn)", "starting_structure": "a calculated one from the Alexandria database"}, "ground_state": {"method": "r²SCAN+U", "program": "dft", "energy_above_hull_meV_per_atom": 112, "magnetic_order": "antiferromagnetic"}, "notes_on_the_results": {"notes": ["The gap of these bands, 0.48 eV, is well under HSE06's, 1.32, but HSE06 can overstate the gaps of such compounds, so either may be the nearer.", "The real crystal may be a metal, without these band edges."], "on_the_method": {"known_error": "We have no test on magnets or on bands as narrow as its electrons', whose masses depend strongly on the functional and the U, and whose real carriers often hop as small polarons."}}, "run_times": {"this_property": ["r²SCAN+U single point with band energies, 6 runs (14 atoms, 240 k-points, spin-polarised): from 14 s (bands at 1 k-point) to 45 s (bands at 320 k-points) on 16 vCPUs (AMD EPYC), summing to 3.0 min.", "BoltzTraP2, band interpolation and Boltzmann transport (14 atoms, 10 bands, 593 irreducible k-points): 9 s on 4 vCPUs (AMD EPYC).", "Together these used 48 vCPU-minutes."]}}